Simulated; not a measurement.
{"step": "O–H → bare O + H on a nearby anion", "site": "a dangling bond on O, backed by two Hf", "place": "1.2 Å into the amorphous HfO₂ from interface 1, monolayer MoS₂ under amorphous HfO₂", "stack": "amorphous HfO₂ on monolayer MoS₂", "series": ["the step X–H → bare X + H on a nearby anion (X is the site's own atom), at the dangling bonds in a stack of amorphous HfO₂ on monolayer MoS₂"], "model": "The clean cell has 198 atoms and is 12.7 × 11.0 Å in the plane. It repeats 6 Å of monolayer MoS₂ and 13 Å of amorphous HfO₂, with no vacuum. The periodic stack alternates unstrained monolayer MoS₂ with amorphous HfO₂, whose outermost O atoms are 11 Å apart, across van der Waals gaps. One S atom has a weak bond of 2.9 Å to an exposed Hf. The oxide's faces have 2.9 hydroxyl groups per nm². The oxide was melted and quenched alone, between flat walls, on the learned potential NEP89, and then annealed on the learned potential PET-MAD, while a restraint kept the film from polarising along the normal. This one was chosen from 8 that r²SCAN+rVV10 relaxed, by their energies, gaps, built-in fields and odd coordinations. r²SCAN+rVV10 aged it by keeping whichever of 252 local disturbances lowered it without ordering the glass further, and relaxed its atoms and its period. It is one model of many possible local structures.", "method": "Plane-wave PAW DFT in our DFT code, with waves that fade out about a cutoff of 510 eV and end at 561, the one k-point (¼, ¼, ¼) and 0.01 eV of Gaussian smearing. A model of springs sketched routes for this step, with its possible partners and the sides from which they meet. A learned potential followed those, and proposed 2 routes. The meta-GGA r²SCAN took a single point at each one's top, and relaxed the ends of each, with all atoms free in a fixed lattice. It ran a climbing-image nudged elastic band of five inner images on 2 of them, and the one with about the lowest top is given, with a preference for the named bonds and for low ends. The screened hybrid HSE06 then relaxed that route's ends and band again. The values in the double range-separated hybrid HISS are single points on HSE06's structures. The values in the GGA RPBE are single points on r²SCAN's structures. In this stack r²SCAN has rVV10 and HSE06 has D3(BJ), and the others have no dispersion. The periodic images of each stage's fitted dipole are removed by this study's own model of layered dielectrics. In the model that corrects for periodic images, the sheet has its bulk crystal's permittivities over one layer's spacing, and a further 0.6 Å of vacuum, with smoothed edges, parts it from the insulator on each side. That width was fitted to the far atoms' potentials in 58 charged states of such stacks with glasses, and in five with h-BN. Every functional's start, top and end were solved with a search for lower electronic states. This is one step at one site of one model, and another mechanism can be lower. The energies have no vibrations, tunnelling or temperature.", "known_errors": "Against 10 measured activation energies of H₂'s reaction with dangling bonds and of the H's loss, with zero-point terms, HSE06 was 0.35 eV off on average (16% of their size). That missed our marks, but beat predicting no change between like cases. The others' mean misses were: HISS 0.36 eV (17%), r²SCAN 0.39 eV (18%). At the Si and Ge of a channel, its barriers counted from H₂ in the gas were on average 0.33 eV too low (21%), and its energies to free an H atom 0.48 eV too high (18%). Some of the measured barriers count from H₂ dissolved in the oxide, which could move that first error by 0.1 eV (6%) either way. Those are all in Si, SiGe, SiC or SiO₂, and no other material's, passivant's or step's energy was checked. In 162 cases drawn at random, a wider search from another seed found a top over 0.1 eV lower in r²SCAN for 11, by up to 1.05 eV (65% of its barrier). In 124 cases, VASP's r²SCAN barrier on the same structures differed by 0.01 eV on average (0.9%).", "conventions": "The reaction energy is the end's less the start's. Each is this route's own local minimum, with the reactants or the products side by side, and their lowest form can lie well under it. Atoms keep their numbers in the clean stack, but for added ones and the site's own H, which follow those, and z runs across the layers. Each near atom is given in one periodic image, so a bond may cross the cell's edge. An IAO charge is an atom's charge in our DFT code's intrinsic atomic orbitals.", "bonds_in_HSE06": {"broken": ["O137–H199"], "formed": ["O127–H199"]}, "barrier_eV": {"HSE06": 0.94, "HISS": 1.02, "r²SCAN": 0.93, "RPBE": 0.88}, "reverse_barrier_eV": {"HSE06": 0.16, "HISS": 0.2, "r²SCAN": 0.16, "RPBE": 0.15}, "reaction_energy_eV": {"HSE06": 0.78, "HISS": 0.82, "r²SCAN": 0.77, "RPBE": 0.73}, "agreement_of_the_functionals": {"spread_of_the_barrier": "0.14 eV, or 15% of HSE06's barrier", "all_give_the_reaction_energy_one_sign": true}, "paths": {"HSE06": {"distance_along_it_angstrom": [0.0, 0.45, 0.98, 1.44, 1.9, 2.36, 2.75], "uncorrected_energy_eV": [0.0, 0.05, 0.22, 0.48, 0.94, 0.79, 0.78], "lengths_angstrom": {"O127–H199": [2.96, 2.6, 2.12, 1.68, 1.16, 0.98, 0.98], "O137–H199": [0.96, 0.96, 0.96, 0.98, 1.27, 1.76, 1.86]}}, "r²SCAN": {"distance_along_it_angstrom": [0.0, 0.47, 0.94, 1.46, 1.91, 2.3, 2.69], "uncorrected_energy_eV": [0.0, 0.05, 0.2, 0.5, 0.93, 0.8, 0.77], "lengths_angstrom": {"O127–H199": [2.97, 2.6, 2.17, 1.68, 1.17, 1.0, 0.98], "O137–H199": [0.96, 0.97, 0.97, 0.99, 1.28, 1.7, 1.92]}}}, "hydrogen's_vibrations_in_r²SCAN": {"moving_atoms_with_all_others_held": ["H199"], "harmonic_modes_per_cm": {"start": [412, 726, 3595], "top": ["866i", 1197, 1672], "end": [523, 1008, 3413]}, "zero_point_energy_to_add_eV": {"barrier": {"H": -0.115, "D": -0.082}, "reverse_barrier": {"H": -0.129, "D": -0.091}, "reaction_energy": {"H": 0.013, "D": 0.009}}}, "rates": {"about": "Estimates as (kT/h) exp(−barrier/kT), with any zero-point term above, and with no entropy or tunnelling. They are for atoms that already lie as at that end, so the supply of a reactant isn't in them. A barrier under 0.15 eV has none, nor has a path with no top between its ends, or an end that is held or that lies over a dip. The isotope ratio is from the harmonic partition functions of the modes above. An error of 0.1 eV is a factor of 18 at 125 °C, and of 6 at 400 °C.", "forward at 125 °C": {"log10_per_second": {"HSE06": 2.5, "HISS": 1.5, "r²SCAN": 2.6, "RPBE": 3.2}, "spread_in_decades": 1.7, "rate_over_that_with_D_for_every_moving_H": 3.3}, "forward at 400 °C": {"log10_per_second": {"HSE06": 7.0, "HISS": 6.4, "r²SCAN": 7.0, "RPBE": 7.4}, "spread_in_decades": 1.0, "rate_over_that_with_D_for_every_moving_H": 2.3}}, "electrons_in_HSE06": {"gap of monolayer MoS₂, eV": 2.12, "start": {"iao_charges": {"H199": 0.36, "O137": -0.79, "O127": -0.72}}, "top": {"iao_charges": {"H199": 0.36, "O137": -0.82, "O127": -0.79}}, "end": {"iao_charges": {"H199": 0.38, "O137": -0.81, "O127": -0.77}}}, "ends_in_HSE06": {"start": [{"atom": "H199", "bonds_angstrom": {"O137": 0.96}}, {"atom": "O137", "bonds_angstrom": {"H199": 0.96, "Hf70": 2.113, "Hf60": 2.178}, "bond_angles_degrees": [98.7, 115.3, 127.7]}, {"atom": "O127", "bonds_angstrom": {"Hf89": 1.938, "Hf70": 1.939}, "bond_angles_degrees": [134.8]}], "end": [{"atom": "H199", "bonds_angstrom": {"O127": 0.976}}, {"atom": "O137", "bonds_angstrom": {"Hf70": 1.977, "Hf60": 2.021}, "bond_angles_degrees": [102.0]}, {"atom": "O127", "bonds_angstrom": {"H199": 0.976, "Hf89": 2.061, "Hf70": 2.223}, "bond_angles_degrees": [86.2, 104.2, 131.3]}]}, "near_atoms_in_HSE06_angstrom": {"start": {"H199": [-1.58, -0.13, -0.47], "O127": [1.27, 0.42, 0.11], "O137": [-1.47, 0.54, 0.21], "Hf70": [0.1, 1.94, 0.4], "Hf89": [2.03, -0.95, 1.25], "Hf60": [-1.52, -0.19, 2.26], "O161": [0.08, -1.41, 2.26], "O126": [-0.16, 1.46, 2.29], "H193": [0.65, -2.81, -0.2], "S46": [-1.38, -0.65, -2.58], "O162": [1.52, -2.73, 0.21], "S15": [1.79, -0.65, -2.56], "S30": [0.18, 2.12, -2.52], "O128": [1.44, 3.31, 0.19], "O170": [-3.06, -1.26, 1.34], "O157": [-3.13, 1.42, 2.1], "O155": [-1.66, 3.56, 0.76], "O190": [3.97, -0.46, 0.81], "O148": [2.51, -0.53, 3.2], "O166": [3.12, 1.86, 2.15], "S18": [-2.99, 2.14, -2.52]}, "top, those over 0.1 Å from the start": {"H199": [0.0, 0.0, 0.0], "O127": [1.12, 0.31, 0.08], "O137": [-1.2, 0.35, 0.2], "Hf70": [-0.08, 2.07, 0.42], "O128": [1.46, 3.19, 0.16], "O155": [-1.7, 3.55, 0.66]}, "end, those over 0.1 Å from the start": {"H199": [0.4, -0.13, -0.28], "O127": [1.2, 0.33, 0.04], "O137": [-1.29, 0.48, 0.21], "Hf70": [-0.14, 2.07, 0.42], "Hf89": [2.08, -1.01, 1.34], "Hf60": [-1.5, -0.15, 2.12], "H193": [0.58, -2.81, -0.11], "O128": [1.45, 3.18, 0.14]}}, "other_routes_in_r²SCAN": ["Its top lies 0.08 eV over the given one's."], "run_times": ["r²SCAN relaxation in our DFT code (198 atoms): 98 s on 16 vCPUs (AMD EPYC).", "r²SCAN single point with a search for lower states in our DFT code, 4 runs (198 atoms): 454 to 717 s each on 16 vCPUs (AMD EPYC, Intel Xeon 6975P-C).", "sketches of the reaction's routes from a model of springs: 6 s on 2 vCPUs (AMD EPYC).", "searches for saddles and their ends with a learned potential, and not DFT (198 atoms): 6 s on one shared H100.", "r²SCAN single point in our DFT code, 2 runs (198 atoms): 87 to 335 s each on 16 vCPUs (Intel Xeon).", "r²SCAN relaxation of a reaction's end in our DFT code, 4 runs (198 atoms): 120 to 331 s each on 16 vCPUs (AMD EPYC, Intel Xeon).", "r²SCAN elastic band in our DFT code, 2 runs (198 atoms): 920 to 1,143 s each on 16 vCPUs (AMD EPYC).", "HSE06 relaxation in our DFT code (198 atoms): 648 s on 16 vCPUs (AMD EPYC).", "HSE06 single point with a search for lower states in our DFT code (198 atoms): 58 s on one H200.", "HSE06 relaxation of a reaction's end in our DFT code, 2 runs (198 atoms): 957 to 1,705 s each on 16 vCPUs (AMD EPYC 9755, Intel Xeon).", "HSE06 elastic band in our DFT code (198 atoms): 3,158 s on 32 vCPUs (Intel Xeon).", "HSE06 single point with a search for lower states in our DFT code, 3 runs (198 atoms): 1,357 to 1,451 s each on 32 vCPUs (AMD EPYC, Intel Xeon).", "HISS single point with a search for lower states in our DFT code, 3 runs (198 atoms): 1,476 to 4,355 s each on 32 vCPUs (AMD EPYC, Intel Xeon).", "HISS single point with a search for lower states in our DFT code (198 atoms): 92 s on one H100.", "RPBE single point with a search for lower states in our DFT code, 4 runs (198 atoms): 135 to 261 s each on 16 vCPUs (AMD EPYC, Intel Xeon).", "r²SCAN displacements of hydrogen in our DFT code, 3 runs (198 atoms): 285 to 909 s each on 16 vCPUs (Intel Xeon, Intel Xeon 6975P-C)."]}